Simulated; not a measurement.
{"formula": "KB3SeO7", "space_group": "P2_1/c", "property": "infrared spectrum", "method": {"name": "r²SCAN, from the harmonic vibrations at Γ and the Born charges", "program": "dft", "known_error": "In our tests of r²SCAN on 200 measured infrared and Raman lines of 41 crystals, half of the frequencies were within 1.6% and nine in ten within 7%, soft ones worst, but no intensity was compared with a measurement."}, "notes": ["By symmetry, the optical modes are 36Ag + 36Bg, seen in Raman spectra alone; and 35Au + 34Bu, seen in infrared spectra alone.", "Only a few kinds of bond are examined in naming a mode's motion, so it may also stretch others.", "The lines are at their harmonic, transverse frequencies. Stability away from Γ wasn't calculated. Intensities are areas, averaged over directions and for a mole of the formula as it's written. A relative one has the largest as 100, and is null where symmetry forbids the line. Brackets give the direction of the field that is absorbed. Only the main shares of the kinetic energy are given.", "The remaining notes are on the crystal's structure and ground state.", "The gap in r²SCAN is typically 20 to 30% too narrow, by our tests."], "caution": "Some of these results are doubtful; see the notes after them.", "values": {"infrared_active_lines": 69, "strongest_line_cm-1": 1227, "its_intensity_km_per_mol": 1801, "total_intensity_km_per_mol": 8916, "highest_polar_longitudinal_frequency_cm-1": 1538, "lines": [{"frequency_cm-1": 22, "symmetry": "Au (∥ b)", "relative_intensity": 0, "raman_active": false, "kinetic_energy": "O 37%, Se 37%, K 19%"}, {"frequency_cm-1": 34, "symmetry": "Ag", "relative_intensity": null, "raman_active": true, "kinetic_energy": "O 56%, B 16%"}, {"frequency_cm-1": 36, "symmetry": "Bg", "relative_intensity": null, "raman_active": true, "kinetic_energy": "Se 42%, O 36%"}, {"frequency_cm-1": 43, "symmetry": "Ag", "relative_intensity": null, "raman_active": true, "kinetic_energy": "O 51%, Se 23%, B 17%"}, {"frequency_cm-1": 50, "symmetry": "Au (∥ b)", "relative_intensity": 0, "raman_active": false, "kinetic_energy": "Se 46%, O 36%, K 16%"}, {"frequency_cm-1": 50, "symmetry": "Bg", "relative_intensity": null, "raman_active": true, "kinetic_energy": "O 43%, Se 43%"}, {"frequency_cm-1": 55, "symmetry": "Bu (⊥ b)", "relative_intensity": 0, "raman_active": false, "kinetic_energy": "O 60%, Se 26%"}, {"frequency_cm-1": 55, "symmetry": "Ag", "relative_intensity": null, "raman_active": true, "kinetic_energy": "O 54%, Se 32%"}, {"frequency_cm-1": 71, "symmetry": "Bg", "relative_intensity": null, "raman_active": true, "kinetic_energy": "O 56%, Se 24%, K 16%"}, {"frequency_cm-1": 75, "symmetry": "Ag", "relative_intensity": null, "raman_active": true, "kinetic_energy": "Se 48%, O 40%"}, {"frequency_cm-1": 81, "symmetry": "Bu (⊥ b)", "relative_intensity": 0, "raman_active": false, "kinetic_energy": "O 63%, Se 22%"}, {"frequency_cm-1": 86, "symmetry": "Bg", "relative_intensity": null, "raman_active": true, "kinetic_energy": "O 59%, Se 28%"}, {"frequency_cm-1": 87, "symmetry": "Ag", "relative_intensity": null, "raman_active": true, "kinetic_energy": "O 46%, Se 26%, K 19%"}, {"frequency_cm-1": 88, "symmetry": "Au (∥ b)", "relative_intensity": 0, "raman_active": false, "kinetic_energy": "O 77%"}, {"frequency_cm-1": 97, "symmetry": "Bu (⊥ b)", "relative_intensity": 0, "raman_active": false, "kinetic_energy": "O 46%, Se 25%, K 19%"}, {"frequency_cm-1": 106, "symmetry": "Bg", "relative_intensity": null, "raman_active": true, "kinetic_energy": "K 71%, O 23%"}, {"frequency_cm-1": 110, "symmetry": "Bu (⊥ b)", "relative_intensity": 0, "raman_active": false, "kinetic_energy": "K 59%, Se 20%, O 19%"}, {"frequency_cm-1": 111, "symmetry": "Au (∥ b)", "relative_intensity": 0, "raman_active": false, "kinetic_energy": "O 53%, K 31%"}, {"frequency_cm-1": 114, "symmetry": "Au (∥ b)", "relative_intensity": 0, "raman_active": false, "kinetic_energy": "O 43%, K 41%"}, {"frequency_cm-1": 114, "symmetry": "Bg", "relative_intensity": null, "raman_active": true, "kinetic_energy": "O 70%, K 16%"}, {"frequency_cm-1": 116, "symmetry": "Ag", "relative_intensity": null, "raman_active": true, "kinetic_energy": "K 68%, O 19%"}, {"frequency_cm-1": 125, "symmetry": "Bu (⊥ b)", "relative_intensity": 1, "raman_active": false, "kinetic_energy": "K 64%, O 25%"}, {"frequency_cm-1": 125, "symmetry": "Au (∥ b)", "relative_intensity": 0, "raman_active": false, "kinetic_energy": "K 76%"}, {"frequency_cm-1": 128, "symmetry": "Ag", "relative_intensity": null, "raman_active": true, "kinetic_energy": "K 52%, O 38%"}, {"frequency_cm-1": 134, "symmetry": "Bg", "relative_intensity": null, "raman_active": true, "kinetic_energy": "K 81%"}, {"frequency_cm-1": 144, "symmetry": "Bg", "relative_intensity": null, "raman_active": true, "kinetic_energy": "K 73%, O 22%"}, {"frequency_cm-1": 144, "symmetry": "Ag", "relative_intensity": null, "raman_active": true, "kinetic_energy": "K 49%, O 44%"}, {"frequency_cm-1": 146, "symmetry": "Bu (⊥ b)", "relative_intensity": 1, "raman_active": false, "kinetic_energy": "O 62%, K 32%"}, {"frequency_cm-1": 150, "symmetry": "Ag", "relative_intensity": null, "raman_active": true, "kinetic_energy": "K 60%, O 32%"}, {"frequency_cm-1": 154, "symmetry": "Au (∥ b)", "relative_intensity": 0, "raman_active": false, "kinetic_energy": "K 72%, O 18%"}, {"frequency_cm-1": 155, "symmetry": "Bg", "relative_intensity": null, "raman_active": true, "kinetic_energy": "O 81%"}, {"frequency_cm-1": 157, "symmetry": "Au (∥ b)", "relative_intensity": 0, "raman_active": false, "kinetic_energy": "O 77%"}, {"frequency_cm-1": 158, "symmetry": "Bu (⊥ b)", "relative_intensity": 2, "raman_active": false, "kinetic_energy": "K 80%"}, {"frequency_cm-1": 172, "symmetry": "Bu (⊥ b)", "relative_intensity": 0, "raman_active": false, "kinetic_energy": "O 84%"}, {"frequency_cm-1": 175, "symmetry": "Ag", "relative_intensity": null, "raman_active": true, "kinetic_energy": "O 79%"}, {"frequency_cm-1": 185, "symmetry": "Bg", "relative_intensity": null, "raman_active": true, "kinetic_energy": "O 77%"}, {"frequency_cm-1": 186, "symmetry": "Au (∥ b)", "relative_intensity": 0, "raman_active": false, "kinetic_energy": "O 77%"}, {"frequency_cm-1": 198, "symmetry": "Au (∥ b)", "relative_intensity": 0, "raman_active": false, "kinetic_energy": "O 66%, Se 19%"}, {"frequency_cm-1": 200, "symmetry": "Bg", "relative_intensity": null, "raman_active": true, "kinetic_energy": "O 63%, Se 21%"}, {"frequency_cm-1": 200, "symmetry": "Ag", "relative_intensity": null, "raman_active": true, "kinetic_energy": "O 88%"}, {"frequency_cm-1": 202, "symmetry": "Bu (⊥ b)", "relative_intensity": 0, "raman_active": false, "kinetic_energy": "O 88%"}, {"frequency_cm-1": 237, "symmetry": "Bu (⊥ b)", "relative_intensity": 0, "raman_active": false, "kinetic_energy": "O 74%, Se 18%"}, {"frequency_cm-1": 237, "symmetry": "Ag", "relative_intensity": null, "raman_active": true, "kinetic_energy": "O 73%, Se 19%"}, {"frequency_cm-1": 248, "symmetry": "Au (∥ b)", "relative_intensity": 0, "raman_active": false, "kinetic_energy": "O 79%"}, {"frequency_cm-1": 249, "symmetry": "Bg", "relative_intensity": null, "raman_active": true, "kinetic_energy": "O 79%"}, {"frequency_cm-1": 284, "symmetry": "Bu (⊥ b)", "relative_intensity": 2, "raman_active": false, "kinetic_energy": "O 90%"}, {"frequency_cm-1": 287, "symmetry": "Ag", "relative_intensity": null, "raman_active": true, "kinetic_energy": "O 89%"}, {"frequency_cm-1": 289, "symmetry": "Au (∥ b)", "relative_intensity": 0, "raman_active": false, "kinetic_energy": "O 82%"}, {"frequency_cm-1": 291, "symmetry": "Bg", "relative_intensity": null, "raman_active": true, "kinetic_energy": "O 82%"}, {"frequency_cm-1": 314, "symmetry": "Ag", "relative_intensity": null, "raman_active": true, "kinetic_energy": "O 76%"}, {"frequency_cm-1": 316, "symmetry": "Bu (⊥ b)", "relative_intensity": 1, "raman_active": false, "kinetic_energy": "O 76%"}, {"frequency_cm-1": 327, "symmetry": "Au (∥ b)", "relative_intensity": 0, "raman_active": false, "kinetic_energy": "O 74%, B 17%"}, {"frequency_cm-1": 330, "symmetry": "Bg", "relative_intensity": null, "raman_active": true, "kinetic_energy": "O 76%, B 17%"}, {"frequency_cm-1": 339, "symmetry": "Bu (⊥ b)", "relative_intensity": 4, "raman_active": false, "kinetic_energy": "O 80%, Se 16%"}, {"frequency_cm-1": 341, "symmetry": "Au (∥ b)", "relative_intensity": 0, "raman_active": false, "kinetic_energy": "O 84%"}, {"frequency_cm-1": 342, "symmetry": "Ag", "relative_intensity": null, "raman_active": true, "kinetic_energy": "O 82%"}, {"frequency_cm-1": 345, "symmetry": "Bg", "relative_intensity": null, "raman_active": true, "kinetic_energy": "O 84%"}, {"frequency_cm-1": 374, "symmetry": "Bu (⊥ b)", "relative_intensity": 0, "raman_active": false, "kinetic_energy": "O 71%, B 18%"}, {"frequency_cm-1": 374, "symmetry": "Ag", "relative_intensity": null, "raman_active": true, "kinetic_energy": "O 70%, B 18%"}, {"frequency_cm-1": 386, "symmetry": "Bu (⊥ b)", "relative_intensity": 2, "raman_active": false, "kinetic_energy": "O 90%"}, {"frequency_cm-1": 386, "symmetry": "Au (∥ b)", "relative_intensity": 0, "raman_active": false, "kinetic_energy": "O 90%"}, {"frequency_cm-1": 389, "symmetry": "Ag", "relative_intensity": null, "raman_active": true, "kinetic_energy": "O 89%"}, {"frequency_cm-1": 389, "symmetry": "Bg", "relative_intensity": null, "raman_active": true, "kinetic_energy": "O 89%"}, {"frequency_cm-1": 455, "symmetry": "Au (∥ b)", "relative_intensity": 3, "raman_active": false, "kinetic_energy": "O 61%, B 25%"}, {"frequency_cm-1": 463, "symmetry": "Bg", "relative_intensity": null, "raman_active": true, "kinetic_energy": "O 60%, B 26%"}, {"frequency_cm-1": 469, "symmetry": "Bg", "relative_intensity": null, "raman_active": true, "kinetic_energy": "O 90%"}, {"frequency_cm-1": 469, "symmetry": "Au (∥ b)", "relative_intensity": 0, "raman_active": false, "kinetic_energy": "O 90%"}, {"frequency_cm-1": 489, "symmetry": "Ag", "relative_intensity": null, "raman_active": true, "kinetic_energy": "O 76%, B 24%"}, {"frequency_cm-1": 489, "symmetry": "Bu (⊥ b)", "relative_intensity": 2, "raman_active": false, "kinetic_energy": "O 76%, B 24%"}, {"frequency_cm-1": 509, "symmetry": "Bu (⊥ b)", "relative_intensity": 6, "raman_active": false, "kinetic_energy": "O 73%, B 16%"}, {"frequency_cm-1": 515, "symmetry": "Ag", "relative_intensity": null, "raman_active": true, "kinetic_energy": "O 71%, B 17%"}, {"frequency_cm-1": 526, "symmetry": "Bg", "relative_intensity": null, "raman_active": true, "kinetic_energy": "O 74%, B 19%"}, {"frequency_cm-1": 528, "symmetry": "Au (∥ b)", "relative_intensity": 0, "raman_active": false, "kinetic_energy": "O 73%, B 20%"}, {"frequency_cm-1": 552, "symmetry": "Ag", "relative_intensity": null, "raman_active": true, "kinetic_energy": "O 83%"}, {"frequency_cm-1": 555, "symmetry": "Bu (⊥ b)", "relative_intensity": 4, "raman_active": false, "kinetic_energy": "O 83%"}, {"frequency_cm-1": 595, "symmetry": "Au (∥ b)", "relative_intensity": 0, "raman_active": false, "kinetic_energy": "O 76%, B 21%"}, {"frequency_cm-1": 595, "symmetry": "Bg", "relative_intensity": null, "raman_active": true, "kinetic_energy": "O 76%, B 21%"}, {"frequency_cm-1": 620, "symmetry": "Au (∥ b)", "relative_intensity": 0, "raman_active": false, "kinetic_energy": "O 77%, B 19%"}, {"frequency_cm-1": 622, "symmetry": "Bg", "relative_intensity": null, "raman_active": true, "kinetic_energy": "O 77%, B 18%"}, {"frequency_cm-1": 639, "symmetry": "Bu (⊥ b)", "relative_intensity": 0, "raman_active": false, "kinetic_energy": "B 65%, O 34%"}, {"frequency_cm-1": 640, "symmetry": "Ag", "relative_intensity": null, "raman_active": true, "kinetic_energy": "B 65%, O 34%"}, {"frequency_cm-1": 671, "symmetry": "Bu (⊥ b)", "relative_intensity": 17, "raman_active": false, "kinetic_energy": "O 61%, B 35%"}, {"frequency_cm-1": 671, "symmetry": "Ag", "relative_intensity": null, "raman_active": true, "kinetic_energy": "O 61%, B 35%"}, {"frequency_cm-1": 675, "symmetry": "Bg", "relative_intensity": null, "raman_active": true, "kinetic_energy": "B 70%, O 29%"}, {"frequency_cm-1": 675, "symmetry": "Au (∥ b)", "relative_intensity": 0, "raman_active": false, "kinetic_energy": "B 72%, O 27%"}, {"frequency_cm-1": 681, "symmetry": "Bg", "relative_intensity": null, "raman_active": true, "kinetic_energy": "O 75%, B 21%"}, {"frequency_cm-1": 681, "symmetry": "Au (∥ b)", "relative_intensity": 0, "raman_active": false, "kinetic_energy": "O 78%, B 17%"}, {"frequency_cm-1": 691, "symmetry": "Ag", "relative_intensity": null, "raman_active": true, "kinetic_energy": "O 78%, B 20%"}, {"frequency_cm-1": 692, "symmetry": "Bu (⊥ b)", "relative_intensity": 2, "raman_active": false, "kinetic_energy": "O 77%, B 20%"}, {"frequency_cm-1": 702, "symmetry": "Au (∥ b)", "relative_intensity": 1, "raman_active": false, "kinetic_energy": "B 63%, O 37%"}, {"frequency_cm-1": 703, "symmetry": "Bg", "relative_intensity": null, "raman_active": true, "kinetic_energy": "B 63%, O 37%"}, {"frequency_cm-1": 707, "symmetry": "Bu (⊥ b)", "relative_intensity": 1, "raman_active": false, "kinetic_energy": "O 59%, B 39%"}, {"frequency_cm-1": 708, "symmetry": "Ag", "relative_intensity": null, "raman_active": true, "kinetic_energy": "O 59%, B 39%"}, {"frequency_cm-1": 725, "symmetry": "Ag", "relative_intensity": null, "raman_active": true, "kinetic_energy": "O 62%, B 37%"}, {"frequency_cm-1": 725, "symmetry": "Bu (⊥ b)", "relative_intensity": 7, "raman_active": false, "kinetic_energy": "O 62%, B 37%"}, {"frequency_cm-1": 767, "symmetry": "Au (∥ b)", "relative_intensity": 4, "raman_active": false, "kinetic_energy": "O 93%"}, {"frequency_cm-1": 768, "symmetry": "Bg", "relative_intensity": null, "raman_active": true, "kinetic_energy": "O 93%"}, {"frequency_cm-1": 781, "symmetry": "Bu (⊥ b)", "relative_intensity": 2, "raman_active": false, "kinetic_energy": "O 91%"}, {"frequency_cm-1": 781, "symmetry": "Ag", "relative_intensity": null, "raman_active": true, "kinetic_energy": "O 91%"}, {"frequency_cm-1": 790, "symmetry": "Bg", "relative_intensity": null, "raman_active": true, "kinetic_energy": "O 83%"}, {"frequency_cm-1": 792, "symmetry": "Au (∥ b)", "relative_intensity": 1, "raman_active": false, "kinetic_energy": "O 81%"}, {"frequency_cm-1": 854, "symmetry": "Au (∥ b)", "relative_intensity": 3, "raman_active": false, "kinetic_energy": "O 55%, B 44%", "motion": "stretches B–O"}, {"frequency_cm-1": 854, "symmetry": "Bg", "relative_intensity": null, "raman_active": true, "kinetic_energy": "O 59%, B 40%", "motion": "stretches B–O"}, {"frequency_cm-1": 860, "symmetry": "Ag", "relative_intensity": null, "raman_active": true, "kinetic_energy": "B 60%, O 37%", "motion": "stretches B–O"}, {"frequency_cm-1": 866, "symmetry": "Bu (⊥ b)", "relative_intensity": 54, "raman_active": false, "kinetic_energy": "B 78%, O 20%", "motion": "stretches B–O"}, {"frequency_cm-1": 868, "symmetry": "Au (∥ b)", "relative_intensity": 6, "raman_active": false, "kinetic_energy": "B 57%, O 43%", "motion": "stretches B–O"}, {"frequency_cm-1": 871, "symmetry": "Bg", "relative_intensity": null, "raman_active": true, "kinetic_energy": "B 62%, O 37%", "motion": "stretches B–O"}, {"frequency_cm-1": 878, "symmetry": "Ag", "relative_intensity": null, "raman_active": true, "kinetic_energy": "O 65%, B 32%", "motion": "stretches B–O"}, {"frequency_cm-1": 892, "symmetry": "Bu (⊥ b)", "relative_intensity": 3, "raman_active": false, "kinetic_energy": "O 88%"}, {"frequency_cm-1": 906, "symmetry": "Au (∥ b)", "relative_intensity": 51, "raman_active": false, "kinetic_energy": "O 66%, B 24%"}, {"frequency_cm-1": 918, "symmetry": "Bg", "relative_intensity": null, "raman_active": true, "kinetic_energy": "O 76%"}, {"frequency_cm-1": 930, "symmetry": "Ag", "relative_intensity": null, "raman_active": true, "kinetic_energy": "O 85%"}, {"frequency_cm-1": 945, "symmetry": "Bu (⊥ b)", "relative_intensity": 6, "raman_active": false, "kinetic_energy": "O 82%, Se 16%"}, {"frequency_cm-1": 949, "symmetry": "Au (∥ b)", "relative_intensity": 0, "raman_active": false, "kinetic_energy": "O 79%"}, {"frequency_cm-1": 956, "symmetry": "Bg", "relative_intensity": null, "raman_active": true, "kinetic_energy": "O 80%, B 18%"}, {"frequency_cm-1": 978, "symmetry": "Bu (⊥ b)", "relative_intensity": 19, "raman_active": false, "kinetic_energy": "B 56%, O 43%", "motion": "stretches B–O"}, {"frequency_cm-1": 978, "symmetry": "Ag", "relative_intensity": null, "raman_active": true, "kinetic_energy": "B 57%, O 42%", "motion": "stretches B–O"}, {"frequency_cm-1": 1018, "symmetry": "Au (∥ b)", "relative_intensity": 0, "raman_active": false, "kinetic_energy": "B 65%, O 35%", "motion": "stretches B–O"}, {"frequency_cm-1": 1018, "symmetry": "Bg", "relative_intensity": null, "raman_active": true, "kinetic_energy": "B 65%, O 35%", "motion": "stretches B–O"}, {"frequency_cm-1": 1041, "symmetry": "Au (∥ b)", "relative_intensity": 23, "raman_active": false, "kinetic_energy": "O 51%, B 48%", "motion": "stretches B–O"}, {"frequency_cm-1": 1049, "symmetry": "Ag", "relative_intensity": null, "raman_active": true, "kinetic_energy": "B 68%, O 31%", "motion": "stretches B–O"}, {"frequency_cm-1": 1055, "symmetry": "Bg", "relative_intensity": null, "raman_active": true, "kinetic_energy": "B 59%, O 40%", "motion": "stretches B–O"}, {"frequency_cm-1": 1065, "symmetry": "Bu (⊥ b)", "relative_intensity": 2, "raman_active": false, "kinetic_energy": "B 71%, O 29%", "motion": "stretches B–O"}, {"frequency_cm-1": 1114, "symmetry": "Ag", "relative_intensity": null, "raman_active": true, "kinetic_energy": "O 84%, B 16%", "motion": "stretches B–O"}, {"frequency_cm-1": 1115, "symmetry": "Bu (⊥ b)", "relative_intensity": 29, "raman_active": false, "kinetic_energy": "O 84%, B 16%", "motion": "stretches B–O"}, {"frequency_cm-1": 1227, "symmetry": "Bu (⊥ b)", "relative_intensity": 100, "raman_active": false, "kinetic_energy": "B 56%, O 44%", "motion": "stretches B–O"}, {"frequency_cm-1": 1228, "symmetry": "Ag", "relative_intensity": null, "raman_active": true, "kinetic_energy": "B 56%, O 44%", "motion": "stretches B–O"}, {"frequency_cm-1": 1319, "symmetry": "Ag", "relative_intensity": null, "raman_active": true, "kinetic_energy": "B 89%", "motion": "stretches B–O"}, {"frequency_cm-1": 1319, "symmetry": "Bu (⊥ b)", "relative_intensity": 1, "raman_active": false, "kinetic_energy": "B 89%", "motion": "stretches B–O"}, {"frequency_cm-1": 1328, "symmetry": "Au (∥ b)", "relative_intensity": 10, "raman_active": false, "kinetic_energy": "B 66%, O 34%", "motion": "stretches B–O"}, {"frequency_cm-1": 1335, "symmetry": "Bg", "relative_intensity": null, "raman_active": true, "kinetic_energy": "B 67%, O 33%", "motion": "stretches B–O"}, {"frequency_cm-1": 1402, "symmetry": "Bu (⊥ b)", "relative_intensity": 6, "raman_active": false, "kinetic_energy": "B 66%, O 34%", "motion": "stretches B–O"}, {"frequency_cm-1": 1403, "symmetry": "Ag", "relative_intensity": null, "raman_active": true, "kinetic_energy": "B 66%, O 34%", "motion": "stretches B–O"}, {"frequency_cm-1": 1425, "symmetry": "Bg", "relative_intensity": null, "raman_active": true, "kinetic_energy": "B 72%, O 28%", "motion": "stretches B–O"}, {"frequency_cm-1": 1427, "symmetry": "Au (∥ b)", "relative_intensity": 0, "raman_active": false, "kinetic_energy": "B 71%, O 29%", "motion": "stretches B–O"}, {"frequency_cm-1": 1438, "symmetry": "Au (∥ b)", "relative_intensity": 19, "raman_active": false, "kinetic_energy": "B 67%, O 33%", "motion": "stretches B–O"}, {"frequency_cm-1": 1442, "symmetry": "Bg", "relative_intensity": null, "raman_active": true, "kinetic_energy": "B 64%, O 36%", "motion": "stretches B–O"}, {"frequency_cm-1": 1462, "symmetry": "Au (∥ b)", "relative_intensity": 72, "raman_active": false, "kinetic_energy": "B 67%, O 33%", "motion": "stretches B–O"}, {"frequency_cm-1": 1480, "symmetry": "Ag", "relative_intensity": null, "raman_active": true, "kinetic_energy": "B 72%, O 28%", "motion": "stretches B–O"}, {"frequency_cm-1": 1485, "symmetry": "Bu (⊥ b)", "relative_intensity": 14, "raman_active": false, "kinetic_energy": "B 72%, O 28%", "motion": "stretches B–O"}, {"frequency_cm-1": 1536, "symmetry": "Bg", "relative_intensity": null, "raman_active": true, "kinetic_energy": "B 69%, O 31%", "motion": "stretches B–O"}]}, "structure": {"cell": {"a": 4.6, "b": 17.814, "c": 8.664, "beta": 96.47}, "sites": [["K", "4e", 0.1643, 0.1045, 0.423], ["B", "4e", 0.0291, 0.6886, 0.5176], ["B", "4e", 0.028, 0.7374, 0.7747], ["B", "4e", 0.2004, 0.6084, 0.7416], ["Se", "4e", 0.31, 0.0196, 0.8082], ["O", "4e", 0.0149, 0.1995, 0.1402], ["O", "4e", 0.0372, 0.246, 0.8847], ["O", "4e", 0.0378, 0.5408, 0.787], ["O", "4e", 0.1305, 0.622, 0.575], ["O", "4e", 0.1352, 0.6725, 0.8371], ["O", "4e", 0.3771, 0.5556, 0.2112], ["O", "4e", 0.4853, 0.0929, 0.7168]], "relaxed_in": "r²SCAN", "starting_structure": "a calculated one from the Materials Project"}, "ground_state": {"method": "r²SCAN", "program": "dft", "energy_above_hull_meV_per_atom": 0, "magnetic_order": "none"}, "notes_on_the_results": {"notes": ["The Born charges, as means over directions and each element's atoms, are 1.19 for K, 2.26 for B, 2.29 for Se and −1.46 for O. A line's dipole needn't follow from the mean Born charges, since their principal values run from 0.67 to 3.41 for B, from 1.51 to 2.79 for Se and from −3.11 to −0.47 for O.", "The lowest vibration at Γ, at 22 cm⁻¹, is too near zero to tell whether the crystal would distort."]}, "run_times": {"this_property": ["r²SCAN DFPT Γ-point phonons, permittivity and Born charges with their ground state (48 atoms, 18 k-points, further k-points of its own for the field's response): 8.5 min on 16 vCPUs (Intel Xeon)."]}}